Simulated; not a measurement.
{"series": "MoO2Cl2* + H* → MoO2Cl* + HCl* on tetragonal MoSi₂(112)", "what_changes": "the layer that covers the face", "about": "These values are gathered from the members' own records, and the series may have further members that aren't given here. A pair of members is compared in the methods that have both. The methods disagree on it if two put it in opposite orders, each by more than any stated margin, and it's otherwise too close to tell if one is within that margin. Signs are counted likewise. A percentage is null where the mean size is within the margin. Agreement between methods doesn't show that they're right.", "quantities": [{"quantity": "the top above the reactants, in eV", "methods_and_checks": ["Plane-wave PAW DFT. rev-vdW-DF2 made the structures and vibrations, from starts that learned potentials proposed, and r²SCAN+rVV10, optB88-vdW and RPBE are single points on those structures. optB88-vdW is close kin to rev-vdW-DF2, so their agreement shows little. RPBE has no dispersion, so it binds large fragments too weakly, to the slab and to each other. A star marks what is adsorbed. Energies are electronic, with no zero-point energy unless they say so. PET-MAD ran with D3 dispersion. A covered cell keeps its whole layer, and no barrier to getting through that is counted. Against 15 barriers of small molecules on Ru, Rh, Ir and NiAl, derived from measurements (three are those of functionals that match molecular beams, one of them RPBE), the mean absolute error was 0.41 eV (46% of the mean size) in rev-vdW-DF2, 0.50 (55%) in r²SCAN+rVV10, 0.35 (39%) in optB88-vdW and 0.16 (18%) in RPBE. On average rev-vdW-DF2 put the 7 from the gas 0.56 eV (77%) too low, the 5 splittings on the surface 0.29 eV (31%) too low and the 3 recombinations 0.28 eV (22%) too high. In rev-vdW-DF2, 29 differences between them of over 0.2 eV (0.87 on average) were 58% off, and 86% had the right sign. So rev-vdW-DF2 missed our pass mark (0.2 eV and 25%, with differences under 50% off and 85% right in sign). RPBE met it. Trends between faces are barely tested. No measured case had a halogen, a precursor or a large ligand, or was on Mo or a silicide. That check is of clean faces. Among spectators only two values were checked, water's binding among O on Ru and CO's barrier to burning among O on Rh (with 0.44 of a layer, against the measured 0.5), and the mean absolute error was 0.18 eV (20% of the mean size) in rev-vdW-DF2, 0.33 (37%) in r²SCAN+rVV10, 0.18 (21%) in optB88-vdW and 0.27 (30%) in RPBE. These are too few for a pass."], "members": [{"member": "none", "note": "On the lowest proposed path DFT couldn't converge this step's saddle, so the barrier is only an estimate, which may be too high or too low.", "rev-vdW-DF2": 2.2, "r²SCAN+rVV10": 2.17, "optB88-vdW": 2.35, "RPBE": 2.31}, {"member": "H*, 9 in the cell, or 7.3 a nm²", "note": "Its own record lists doubts. ", "rev-vdW-DF2": 2.91, "r²SCAN+rVV10": 3.19, "optB88-vdW": 2.88, "RPBE": 2.88}], "agreement": {"margin": 0.05, "all methods but RPBE": {"on_each_member's_sign": {"agree": 2, "disagree": 0}, "on_each_pair's_order": {"agree": 1, "disagree": 0}}, "all methods": {"on_each_member's_sign": {"agree": 2, "disagree": 0}, "on_each_pair's_order": {"agree": 1, "disagree": 0}}, "r²SCAN+rVV10 against rev-vdW-DF2": {"on_each_member's_sign": {"agree": 2, "disagree": 0}, "on_each_pair's_order": {"agree": 1, "disagree": 0}, "mean_difference": 0.125, "mean_absolute_difference_as_percent_of_the_mean_size": 6.1, "mean_absolute_difference_in_changes_between_members_as_percent_of_their_mean_size": 43.7}, "optB88-vdW against rev-vdW-DF2": {"on_each_member's_sign": {"agree": 2, "disagree": 0}, "on_each_pair's_order": {"agree": 1, "disagree": 0}, "mean_difference": 0.06, "mean_absolute_difference_as_percent_of_the_mean_size": 3.5, "mean_absolute_difference_in_changes_between_members_as_percent_of_their_mean_size": 25.4}, "RPBE against rev-vdW-DF2": {"on_each_member's_sign": {"agree": 2, "disagree": 0}, "on_each_pair's_order": {"agree": 1, "disagree": 0}, "mean_difference": 0.04, "mean_absolute_difference_as_percent_of_the_mean_size": 2.7, "mean_absolute_difference_in_changes_between_members_as_percent_of_their_mean_size": 19.7}}}]}